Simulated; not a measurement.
{"film": "TiSi", "face": "TiSi(210)", "precursor": "TiBr4", "co_reactants": ["SiH4", "H2"], "about": "A calculated cycle of thermal atomic layer deposition (ALD), in growth on one face of the film itself, so it says nothing of nucleation on another material. Its values are calculated, and use a measurement only where they say so. The precursor and the process may never have been tried, and volatility wasn't calculated. * marks an adsorbed species, (g) a gas and (s) a solid. Formulas show which atoms are joined, and no multiple bonds.", "caveat": "In rev-vdW-DF2's tests of this slab with Cl, CO and an adatom, a finer k-mesh than the energies' moved an energy of adsorption by up to 0.005 eV (0.3%), a wider cell (where the site was the same) by 0.006 eV (0.4%), and more held layers by 0.03 eV (1.6%), where the percentages are of those energies' mean size.", "series": ["Thermal ALD on TiSi(210) with SiH4 and then H2, in which the metal's precursor changes", "Thermal ALD on TiSi(210) from TiBr4, in which the co-reactant changes", "Thermal ALD from TiBr4 and SiH4 and then H2, in which the film or its face changes"], "conditions": "TiBr4 at 10 Pa for 2 s, then SiH4 at 100 Pa for 10 s, then H2 at 100 Pa for 10 s, each followed by 5 s in vacuum.", "method": {"slab": "The slab was cut from the crystal at rev-vdW-DF2's lattice (a = 6.520, b = 3.632, c = 4.994 Å), and is 8.2 Å thick, with its lowest 56% of atoms held and Si outermost. In rev-vdW-DF2 it had the lowest surface energy of 38 endings of 9 low-index faces that aren't polar, each in its smallest cell, at chemical potentials midway between those of the film's equilibria with its two neighbouring solids.", "dft": "Plane-wave PAW DFT in our DFT code. Each adsorbed fragment and each step was calculated alone on a slab about 11 to 14 Å wide. Learned potentials proposed poses and paths, and rev-vdW-DF2 gave the structures and the adsorbates' harmonic vibrations. r²SCAN+rVV10, optB88-vdW and RPBE are single points on those. optB88-vdW is close kin to rev-vdW-DF2, so their agreement shows little. RPBE has no dispersion, and can leave a molecule unbound on those structures, which acts as a false barrier to its landing, so its kinetics means little for bulky precursors.", "network": "The steps were listed by rule: the loss of each ligand, the scissions of small fragments, chosen transfers of H and of ligands, and the ways to volatile products. A step outside that list may be faster. A metal complex or silane that any of our cycles doses is taken only in the pose in which it lands, even where a step makes it on the face. Some have a form that is lower by 0.2 to about 2 eV, so such a step can be far too slow.", "rates": "Harmonic transition-state theory, on the adsorbates' own modes less a saddle's lowest, with those under 50 cm⁻¹ raised to that, and ideal gases with their full entropy. There's no tunnelling, and equivalent paths count once. Diffusion and a molecule's landing in its adsorbed state are assumed to have no barrier. An atom joins or leaves a solid, with no barrier, as a bare adatom. On a flat face a lone one usually lies well above the solid, so the last ligand may leave more easily at a real step or island. A metal atom can also do so with one of the face's O, as at a kink, and in a further run with one halogen. Either can give etching, which may or may not be real. Where DFT's layers of a compound film's own elements, or of Al or Zn, gather into islands, atoms also pass straight between those and the solids, which can speed etching as well as growth, though a step's values are a lone adatom's. Other atoms first have to leave theirs.", "simulation": "Our own mean-field rate equations, with 15 sites a nm² and nothing fitted to measurements, ran from the clean face for up to 100 cycles. Residues can go on building up for thousands, so even a growth that isn't marked as still changing may later fall, or stop. By-products never return, one with a metal, Si or B but no C or H leaves no faster than its vapour pressure in that functional allows (where it isn't also a reactant, and the calculated solids and 100 Pa of O2 can make it up; RPBE's is often many powers of ten above the others', and can give false etching), and the face keeps its structure. In a cycle, residues stay on top and block the face, and a solid that their chemical potentials favour is only noted. The precursor was also run by itself, on the steps that all its cycles on this face share, and once more with its metal's carbides, nitrides, oxides and phosphides free to grow and one atomic layer of the film within reach. Any carbon of its own can also become graphite, with no barrier, in a third such run, and in no other. In those three its own O, and its N except on a nitride, are crowded as its other fragments are. No other solid has a surface of its own, so the model can miss the growth of an oxide that ends a real window. The cycles ended sooner only where they repeated exactly, or were very slow to integrate. Any others are marked as still changing if their deposit varied by over 5% plus 0.005 atoms a nm² in the last 30, unless they swing. A swing's mean can depend on the time steps. The metal and each calculated compound of the film's two elements can grow, with no barrier to nucleation or to mixing, though a bare metal atom reaches a compound only through its pure solid, and one atomic layer of the earlier film can react in each cycle, or in the whole of a reactant's run by itself. Many windows rest on that depth. Si or B that nothing takes up stays adsorbed, so its dose limits itself by assumption. Bare foreign adatoms that are under 1e-20 a site name no solid, unless the face also holds islands of them, or bare carbon chains.", "crowding": "A fragment's binding weakens as in DFT's layers of it, or of one with the same two or more atoms other than H, and steeply beyond the densest, which a small cell can make too sharp for a large ligand. Any other, and NH3, is raised by the layer's spreading pressure times its van der Waals footprint, and if it's volatile by at most its binding. Any attraction in DFT's layers is left out, unless single atoms gather into islands. A gas with a calculated vapour pressure counts as volatile above 1e-4 Pa, a sharp switch that can itself start or stop the growth. Only this cycle's own layers lend their curves, so another cycle on this face may crowd the same fragment differently. A molecule that may lie on top of the layer takes almost no room, so one that evaporates slowly can pile up past a layer. A metal complex's saddle is raised as its reactants are, and any other by the mean of its two sides. There are no hydrogen bonds between unlike species, so NH3 and H2O are hindered too much. In 5678 of our rev-vdW-DF2 calculations of a fragment or a saddle in a layer of another, made after this rule was chosen, the mean rise was 0.52 eV, and 0.80 eV by this rule, whose mean error was 0.50 eV (77% of the rises' mean size). 40% of those layers were of O, CO, Cl or F, and 75% on pure metals. A full layer can jam, since a step's products need their whole size in it, which can give a false lack of growth. Growth can be very sensitive to those sizes: making one residue 7% smaller cut one cycle's a hundredfold, and giving fragments that differ only in H their own sizes, in place of one, moved some onsets by over 200 K, in several functionals alike. The model also assumes that H crowds only H, that bare metal atoms crowd only each other, that a co-reactant's own O, N, halogen, Si, B, Al or Zn species crowd only each other (but for O beside a halide or oxide precursor), and that all the rest crowd each other. In DFT's layers those groups do crowd each other. The assumption stands in for a real layer's defects and for reactions on top of it, so the groups' amounts can add up to more than a real face holds. One further run has a single group."}, "checks_against_measurements": ["This model missed our pass mark against published processes (70% of each outcome right, and temperatures within 50 K, better than guessing their median and 75% in order). So did an earlier version, whose cases guided its changes. It ran at its own doses, on flat faces, and is fitted to no case, but wasn't built blind to any. Growth counted, self-limited or not, at any temperature that the paper tried, unless one foreign solid stayed favoured. The figures are rev-vdW-DF2's. Its new cases are too few for a pass. Of 6 processes that grew the metal, it grew it in 3, but all of those are just old cases with one more dose. In 6 that grew an oxide or a nitride, it grew no metal, but nothing else either. For 7 precursors, its temperatures of decomposition were a mean 219 K from the published ones (42% of the absolute temperature; +162 K with its sign), or 120 K (23%; +40 K) if their carbon can become graphite, against 85 K for guessing their median. Many of the published ones are only upper bounds, and one is disputed. On the old cases, which are no test of the changes, it grew the metal in 19 of the 24 that did (RPBE in 4, and rev-vdW-DF2 in 2 if every adsorbate crowds every other), and wrongly in 3 of the 11 that didn't. It was off by 78 K (16%; +58 K) in 18 lowest reported temperatures of growth, against 47 K for guessing, and by 267 K (50%; +255 K) in 8 of decomposition, or 126 K (24%; +37 K) with graphite, against 86 K. Temperatures outside 50 to 650 °C count as those ends, and without graphite 9 of the 15 precursors didn't decompose below 650 °C. Most of the processes that grew the metal burn the ligands of Ru, Rh or Ir, and none confirms the model's growth from a chloride, or of a silicide or an aluminide.", "The model also missed our pass mark on published processes for Co, Cu, Ni, Pt, W and four nitrides, with no silicide or aluminide among them. They were listed beforehand, but the model was then changed after runs on closely related cycles, and a few weren't calculated. In rev-vdW-DF2 it grew the metal in 13 of 15 that did (7 if every adsorbate crowds every other, and 4 in RPBE), though two of those were only a Cu precursor's own decomposition. The count stayed at 13 until more of nitrogen's steps were added, which made it 14, but that came after these results had been seen, so the gain is no test. It grew the metal in just 2 of 12 more that had been set aside as poorer tests. It grew a conducting nitride in 2 of 10 that did, and only from 450 °C. Of 28 that gave an oxide, another nitride or nothing, it wrongly grew the conductor in 11 (4 with that crowding), and nothing in 14. With O₂ or O₃ as the only co-reactant, all 12 processes of Co, Cu, Ni and W really gave oxides, but it gave the metal in 7. It was off by a mean 122 K (23% of the absolute temperature; +89 K with its sign) in 11 lowest reported temperatures of growth, most of all on the nitrides, against 79 K for guessing their median. In 11 temperatures of decomposition, many only bounds and none on Cu or Ni, it was off by 264 K (51%; +264 K), or 135 K (26%; +84 K) with graphite, against 66 K. Those figures count as 650 °C the 2 that didn't grow below that, and the 7 that didn't decompose (1 with graphite).", "Against the tabulated enthalpies of 26 whole reactions of 12 precursors (halides, carbonyls and RuO₄), for each molecule of precursor, the mean absolute error was 1.57 eV (47% of the mean size) in rev-vdW-DF2, 1.59 (47%) in r²SCAN+rVV10, 1.94 (57%) in optB88-vdW and 1.76 (52%) in RPBE. Every one was too far uphill in every method, so the methods' spread doesn't show this error. VASP repeated three of them in all but RPBE, and was a further 0.05 to 0.36 eV uphill (2% to 13% of the error). In rev-vdW-DF2, 93 differences between them of over 0.3 eV (5.1 on average) were 15% off, and 95% had the right sign. So rev-vdW-DF2 missed our pass mark (0.5 eV and 15%). For 3 that burn two precursors' ligands, the mean absolute error was 5.53 eV (8.9% of the mean size) in rev-vdW-DF2, 4.46 (7.1%) in r²SCAN+rVV10, 5.67 (9.1%) in optB88-vdW and 4.88 (7.8%) in RPBE. So rev-vdW-DF2 missed our pass mark (the same).", "Against 15 barriers of small molecules on Ru, Rh, Ir and NiAl, derived from measurements (three are those of functionals that match molecular beams, one of them RPBE), the mean absolute error was 0.41 eV (46% of the mean size) in rev-vdW-DF2, 0.50 (55%) in r²SCAN+rVV10, 0.35 (39%) in optB88-vdW and 0.16 (18%) in RPBE. On average rev-vdW-DF2 put the 7 from the gas 0.56 eV (77%) too low, the 5 splittings on the surface 0.29 eV (31%) too low and the 3 recombinations 0.28 eV (22%) too high. In rev-vdW-DF2, 29 differences between them of over 0.2 eV (0.87 on average) were 58% off, and 86% had the right sign. So rev-vdW-DF2 missed our pass mark (0.2 eV and 25%, with differences under 50% off and 85% right in sign). RPBE met it. Trends between faces are barely tested. No measured case had a halogen, a precursor or a large ligand, or was on Mo or a silicide.", "Against 9 binding energies of H, O and small molecules on Ru, Rh and Ir, derived from measurements, the mean absolute error was 0.33 eV (29% of the mean size) in rev-vdW-DF2, 0.49 (43%) in r²SCAN+rVV10, 0.33 (29%) in optB88-vdW and 0.29 (25%) in RPBE. In rev-vdW-DF2, all of them were too strong. RPBE's error is mostly that of NH₃ and two alkanes, which it binds too weakly or not at all. In rev-vdW-DF2, 7 differences between them of over 0.2 eV (0.61 on average) were 25% off, and 100% had the right sign. So rev-vdW-DF2 missed our pass mark (0.2 eV and 25%, with differences under 50% off and 85% right in sign). Trends between faces are barely tested. No measured case had a halogen, a precursor or a large ligand, or was on Mo or a compound."], "this_network": {"fragments": 25, "steps": {"with a saddle": 31, "with no saddle on their lowest proposed path": 1, "with an estimated top": 2, "dropped, since a fragment of theirs falls apart by itself": 1}, "layers": 6}, "how_steps_are_given": "Each functional's list is the reaction energy and the barrier (electronic, in eV), and log10 of the rate constant per second at 200, 300 and 400 °C. All are for the bare face, and count from reactants that lie apart, so crowding changes them. A rate is the constant times each reactant's coverage, and a landing's is for one site at its dose's pressure. The bonds and the prefactor are rev-vdW-DF2's, and the prefactor goes with the electronic barrier at 300 °C. The lists of fastest steps rank only scissions, chosen transfers and desorption, and not additions or most other reverse steps, which may be faster.", "cycle": {"simulation": "rev-vdW-DF2's at 425 °C", "outcome": "self-limited growth, off the film's composition", "its last cycle's balance for each Ti atom, to two figures, without traces but with side reactions, which an endless supply of gas can make huge": "8.1 TiBr4(g) + 5.1 SiH4(g) → TiSi2(s) + 7.1 TiBr3(g) + 3 SiBr2(g) + 0.081 SiH3Br(g) + 7.7 H2(g) + 5 HBr(g)", "route": "One closed route along that cycle's net flows, for one unit of TiSi2. Others run beside it, so its net reaction needn't be the balance. On balance this route takes up no H2.", "net": {"reaction": "TiBr4(g) + 2 SiH4(g) → TiSi2(s) + 2 H2(g) + 4 HBr(g)", "electronic energy, and free energy at 200, 300 and 400 °C with each gas at 1 bar, in eV": {"rev-vdW-DF2": [2.81, 1.02, 0.68, 0.34], "r²SCAN+rVV10": [3.13, 1.35, 1.01, 0.66], "optB88-vdW": [3.47, 1.68, 1.34, 1.0], "RPBE": [3.19, 1.41, 1.07, 0.72]}, "agreement": "The functionals agree on the sign at 300 °C, where they differ by up to 0.66 eV, or 64% of its mean size.", "by_other_methods": {"about": "Enthalpy at 298 K, partly from measurement. The gases and the solid's free atoms are in each method, in Gaussians, with rev-vdW-DF2's vibrations. The atoms condense by their elements' measured enthalpies of sublimation (CRC Handbook, 2000), and a compound forms from its elements in rev-vdW-DF2. It has no spin–orbit coupling, whose lowering of a heavy atom would put deposition further downhill. No rate or simulation uses it. Against the tabulated enthalpies of 12 reductions of gaseous halides and oxides by H₂, the mean absolute error was 0.46 eV (20% of the mean size) in ωB97M-V, 0.55 (23%) in ωB97M(2) and 0.35 (15%) in CCSD(T). So ωB97M-V missed our pass mark (0.5 eV and 15%). On the 26 reactions by which the slabs' methods were checked, the mean absolute error was 0.72 eV (21% of the mean size) in ωB97M-V, 0.85 (25%) in ωB97M(2) and 0.32 (9.4%) in CCSD(T). On the 3 that burn ligands, the mean absolute error was 1.68 eV (2.7% of the mean size) in ωB97M-V, 1.68 (2.7%) in ωB97M(2) and 0.32 (2.1%) in CCSD(T) (on the 1 that gave a value). No scored case had Rh or Ir.", "enthalpy_at_25_°C_eV": {"CCSD(T)": 2.1, "ωB97M-V": 1.61, "ωB97M(2)": 2.33}}}, "doses": [{"dose": "TiBr4", "sum": "TiBr4(g) → TiBr3* + Br*", "steps": [{"step": "TiBr4(g) → TiBr4*", "rev-vdW-DF2": [-2.52, 0.0, 3.6, 3.6, 3.5], "r²SCAN+rVV10": [-2.5, 0.0, 3.6, 3.6, 3.5], "optB88-vdW": [-2.49, 0.0, 3.6, 3.6, 3.5], "RPBE": [-0.67, 0.0, 3.6, 3.6, 3.5]}, {"step": "TiBr4* → TiBr3* + Br*", "rev-vdW-DF2": [-0.24, 0.13, 11.1, 11.4, 11.6], "r²SCAN+rVV10": [-0.33, 0.05, 12.0, 12.1, 12.2], "optB88-vdW": [-0.29, 0.08, 11.7, 11.8, 11.9], "RPBE": [-0.53, 0.0, 12.5, 12.5, 12.6], "bonds_at_the_saddle": "Ti–Br 3.24 Å", "log10_prefactor": 12.5}]}, {"dose": "SiH4", "sum": "2 SiH4(g) → 4 H2(g) + 2 Si*", "steps": [{"step": "SiH4(g) → SiH4*", "times": "2", "rev-vdW-DF2": [-1.13, 0.0, 5.2, 5.1, 5.1], "r²SCAN+rVV10": [-1.2, 0.0, 5.2, 5.1, 5.1], "optB88-vdW": [-1.04, 0.0, 5.2, 5.1, 5.1], "RPBE": [-0.48, 0.0, 5.2, 5.1, 5.1]}, {"step": "SiH4* → SiH3* + H*", "times": "2", "rev-vdW-DF2": [-0.07, 0.27, 11.2, 11.6, 11.9], "r²SCAN+rVV10": [-0.09, 0.32, 10.7, 11.2, 11.5], "optB88-vdW": [-0.02, 0.3, 10.9, 11.4, 11.7], "RPBE": [0.03, 0.3, 11.0, 11.4, 11.7], "bonds_at_the_saddle": "Si–H 2.15 Å", "log10_prefactor": 14.0}, {"step": "SiH3* → SiH2* + H*", "times": "2", "rev-vdW-DF2": [0.07, 0.23, 11.3, 11.6, 11.9], "r²SCAN+rVV10": [0.11, 0.27, 10.8, 11.2, 11.6], "optB88-vdW": [0.09, 0.26, 10.9, 11.3, 11.6], "RPBE": [0.13, 0.25, 11.0, 11.4, 11.7], "bonds_at_the_saddle": "Si–H 1.98 Å", "log10_prefactor": 13.6}, {"step": "SiH2* → SiH* + H*", "times": "2", "rev-vdW-DF2": [0.24, 0.61, 7.6, 8.7, 9.4], "r²SCAN+rVV10": [0.31, 0.66, 7.2, 8.3, 9.1], "optB88-vdW": [0.26, 0.64, 7.3, 8.4, 9.2], "RPBE": [0.34, 0.63, 7.5, 8.6, 9.3], "bonds_at_the_saddle": "Si–H 2.12 Å", "log10_prefactor": 14.1}, {"step": "SiH* → Si* + H*", "times": "2", "rev-vdW-DF2": [-0.08, 0.28, 10.8, 11.2, 11.5], "r²SCAN+rVV10": [-0.12, 0.32, 10.4, 10.9, 11.3], "optB88-vdW": [-0.01, 0.36, 9.9, 10.5, 10.9], "RPBE": [-0.06, 0.32, 10.3, 10.8, 11.2], "bonds_at_the_saddle": "Si–H 2.03 Å", "log10_prefactor": 13.7}, {"step": "2 H* → H2*", "times": "4", "rev-vdW-DF2": [0.11, 0.74, 6.3, 7.6, 8.5], "r²SCAN+rVV10": [0.14, 0.79, 5.8, 7.2, 8.2], "optB88-vdW": [0.07, 0.74, 6.3, 7.6, 8.6], "RPBE": [-0.01, 0.69, 6.8, 8.0, 8.9], "bonds_at_the_saddle": "H–H 1.36 Å", "log10_prefactor": 14.1}, {"step": "H2* → H2(g)", "times": "4", "rev-vdW-DF2": [0.38, 0.38, 11.3, 11.9, 12.2], "r²SCAN+rVV10": [0.42, 0.42, 10.9, 11.5, 12.0], "optB88-vdW": [0.36, 0.36, 11.6, 12.1, 12.4], "RPBE": [0.17, 0.17, 13.0, 13.1, 13.1], "log10_prefactor": 15.2}]}, {"dose": "H2", "sum": "TiBr3* + 2 H2(g) + Br* + 2 Si* → TiSi2(s) + 4 HBr(g)", "steps": [{"step": "TiBr3* → TiBr2* + Br*", "rev-vdW-DF2": [0.45, 0.48, 7.5, 8.4, 9.0], "r²SCAN+rVV10": [0.52, 0.59, 6.3, 7.4, 8.1], "optB88-vdW": [0.43, 0.5, 7.3, 8.2, 8.9], "RPBE": [0.29, 0.53, 6.9, 7.9, 8.6], "bonds_at_the_saddle": "Ti–Br 3.28 Å", "log10_prefactor": 12.6}, {"step": "TiBr2* → TiBr* + Br*", "rev-vdW-DF2": [1.06, 1.06, 2.0, 3.9, 5.2], "r²SCAN+rVV10": [0.96, 0.96, 3.3, 5.2, 6.4], "optB88-vdW": [1.02, 1.02, 2.7, 4.5, 5.7], "RPBE": [0.96, 0.96, 2.8, 4.6, 5.8], "bonds_at_the_saddle": "Ti–Br 3.99 Å", "log10_prefactor": 13.3}, {"step": "H2(g) → H2*", "times": "2", "rev-vdW-DF2": [-0.38, 0.0, 5.8, 5.7, 5.7], "r²SCAN+rVV10": [-0.42, 0.0, 5.8, 5.7, 5.7], "optB88-vdW": [-0.36, 0.0, 5.8, 5.7, 5.7], "RPBE": [-0.17, 0.0, 5.1, 5.0, 5.0]}, {"step": "TiBr* → Ti* + Br*", "rev-vdW-DF2": [1.04, 1.07, 1.0, 3.0, 4.4], "r²SCAN+rVV10": [1.15, 1.2, -0.4, 1.8, 3.4], "optB88-vdW": [1.02, 1.08, 0.9, 2.9, 4.3], "RPBE": [1.06, 1.17, -0.1, 2.1, 3.6], "bonds_at_the_saddle": "Ti–Br 5.14 Å", "log10_prefactor": 12.4}, {"step": "H2* → 2 H*", "times": "2", "rev-vdW-DF2": [-0.11, 0.64, 7.4, 8.4, 9.1], "r²SCAN+rVV10": [-0.14, 0.65, 7.3, 8.3, 9.0], "optB88-vdW": [-0.07, 0.67, 7.1, 8.1, 8.8], "RPBE": [0.01, 0.71, 6.7, 7.8, 8.6], "bonds_at_the_saddle": "H–H 1.36 Å", "log10_prefactor": 14.0}, {"step": "Br* + H* → HBr*", "times": "4", "rev-vdW-DF2": [1.27, 1.32, -0.2, 2.2, 4.0], "r²SCAN+rVV10": [1.31, 1.36, -0.7, 1.9, 3.7], "optB88-vdW": [1.31, 1.36, -0.7, 1.9, 3.7], "RPBE": [1.16, 1.2, 1.0, 3.3, 4.9], "bonds_at_the_saddle": "Br–H 1.46 Å", "log10_prefactor": 13.8}, {"step": "HBr* → HBr(g)", "times": "4", "rev-vdW-DF2": [0.53, 0.53, 9.5, 10.3, 10.9], "r²SCAN+rVV10": [0.56, 0.56, 9.2, 10.1, 10.7], "optB88-vdW": [0.56, 0.56, 9.2, 10.1, 10.7], "RPBE": [0.1, 0.1, 13.0, 13.1, 13.1], "log10_prefactor": 15.0}, {"step": "Ti* → Ti(s)", "reaction_energy_eV": {"rev-vdW-DF2": -1.12, "r²SCAN+rVV10": -0.99, "optB88-vdW": -1.12, "RPBE": -1.08}}, {"step": "1/2 Ti(s) + Si* → 1/2 TiSi2(s)", "times": "2", "reaction_energy_eV": {"rev-vdW-DF2": -1.04, "r²SCAN+rVV10": -1.15, "optB88-vdW": -0.98, "RPBE": -1.05}}]}]}, "competing_reactions": {"fastest_steps_of_each_reactant_and_ligand": {"TiBr4*": [{"step": "TiBr4* → TiBr3* + Br*", "values": "as above"}, {"step": "TiBr4* + Si* → TiBr3* + SiBr*", "rev-vdW-DF2": [0.0, 0.58, 6.0, 7.1, 7.8], "r²SCAN+rVV10": [0.0, 0.52, 6.6, 7.6, 8.3], "optB88-vdW": [-0.05, 0.55, 6.3, 7.3, 8.0], "RPBE": [-0.23, 0.41, 7.8, 8.5, 9.1], "bonds_at_the_saddle": "Ti–Br 3.29 Å, Br–Si 2.36 Å", "log10_prefactor": 12.2}, {"step": "TiBr4* + SiH3* → TiBr3* + SiH3Br*", "rev-vdW-DF2": [-0.07, 0.75, 4.7, 6.2, 7.2], "r²SCAN+rVV10": [-0.14, 0.82, 3.9, 5.5, 6.6], "optB88-vdW": [-0.07, 0.7, 5.3, 6.6, 7.6], "RPBE": [-0.29, 0.73, 4.9, 6.3, 7.3], "bonds_at_the_saddle": "Ti–Br 3.58 Å, Br–Si 3.03 Å", "log10_prefactor": 12.8}, {"step": "TiBr4* → TiBr4(g)", "rev-vdW-DF2": [2.52, 2.52, -8.7, -4.2, -1.1], "r²SCAN+rVV10": [2.5, 2.5, -8.5, -4.0, -0.9], "optB88-vdW": [2.49, 2.49, -8.4, -3.9, -0.8], "RPBE": [0.67, 0.67, 11.1, 12.1, 12.8], "log10_prefactor": 18.0}], "SiH4*": [{"step": "SiH4* → SiH3* + H*", "values": "as above"}, {"step": "SiH4* → SiH4(g)", "rev-vdW-DF2": [1.13, 1.13, 4.7, 6.7, 8.1], "r²SCAN+rVV10": [1.2, 1.2, 4.1, 6.2, 7.6], "optB88-vdW": [1.04, 1.04, 5.8, 7.6, 8.8], "RPBE": [0.48, 0.48, 11.7, 12.5, 13.0], "log10_prefactor": 16.7}, {"step": "SiH4* + Br* → SiH3* + HBr*", "note": "Its top isn't a converged saddle, but is held where a learned potential's was.", "rev-vdW-DF2": [1.2, -0.7, 1.9, 3.8], "r²SCAN+rVV10": [1.22, -1.6, 1.2, 3.1], "optB88-vdW": [1.29, 1.51, -1.4, 1.4, 3.3], "RPBE": [1.18, 1.44, -0.7, 1.9, 3.8], "log10_prefactor": 14.6}], "H2*": [{"step": "H2* → H2(g)", "values": "as above"}, {"step": "H2* → 2 H*", "values": "as above"}, {"step": "H2* + Br* → HBr* + H*", "rev-vdW-DF2": [1.16, -2.0, 0.7, 2.6], "r²SCAN+rVV10": [1.17, 1.58, -2.5, 0.3, 2.3], "optB88-vdW": [1.24, 1.62, -2.9, 0.0, 2.0], "RPBE": [1.17, 1.52, -1.8, 0.8, 2.7], "bonds_at_the_saddle": "H–H 1.64 Å, H–Br 1.48 Å", "log10_prefactor": 14.2}]}, "the_precursor_alone": {"about": "One dose and purge of the precursor on the clean face at 400 °C, in rev-vdW-DF2's simulation.", "gases_given_off_less_taken_up_per_nm2": {"TiBr4(g)": -1.7, "TiBr3(g)": 0.56}, "left_on_each_nm2": {"Br*": 1.7, "TiBr3*": 1.1, "Si*": 0.32}, "one_of_its_routes": "TiBr4(g) → TiBr3* + Br*", "steps": [{"step": "TiBr4(g) → TiBr4*", "values": "as above"}, {"step": "TiBr4* → TiBr3* + Br*", "values": "as above"}]}, "by_thermodynamics": {"about": "Each reactant's most favourable overall reaction by itself or with the film, whatever its rate, among the calculated solids and this network's gases, by rev-vdW-DF2's free energy at 300 °C.", "TiBr4": "none", "SiH4": {"reaction": "TiSi(s) + SiH4(g) → TiSi2(s) + 2 H2(g)", "electronic energy, and free energy at 200, 300 and 400 °C with each gas at 1 bar, in eV": {"rev-vdW-DF2": [-0.32, -0.86, -0.96, -1.06], "r²SCAN+rVV10": [-0.2, -0.74, -0.84, -0.94], "optB88-vdW": [-0.1, -0.64, -0.74, -0.84], "RPBE": [-0.08, -0.61, -0.71, -0.82]}, "agreement": "The functionals agree on the sign at 300 °C, where they differ by up to 0.25 eV, or 31% of its mean size."}, "H2": "none"}, "decomposition_in_the_gas": {"method": "Single points in Gaussian bases in our DFT code, on PBE0-D3(BJ) structures, for the single steps that a search with the learned potential OrbMol-v2 found likeliest. Saddles have transition-state theory's rates, and bonds that break without one a ceiling, from rejoining at every collision. The rates are for 10 Pa of the vapour in 100 Pa of N2, and are forward ones alone, so less is lost where the products rejoin. Surfaces, chains and routes of several steps aren't counted, and can be far faster. Against 5 measured rates of silanes' and aluminium alkyls' eliminations at high pressure, the rates were off by a mean factor of 18.1 in ωB97M-V, 19.8 in PBE0-D3(BJ) and 86.0 in r²SCAN-D4. As free-energy barriers, in ωB97M-V, 8 differences between them of over 0.2 eV (0.68 on average) were 29% off, and 100% had the right sign. So ωB97M-V missed our pass mark (tenfold, with differences under 50% off and 85% right in sign). No transition metal's rate was checked, nor the slowing at low pressure. These rates aren't in the simulation.", "TiBr4": {"fastest_at_400_°C": "TiBr4 → TiBr3 + Br", "doubts": ["Some of these results are doubtful; see the notes after them."], "log10 of a ceiling on the calculated channels' forward rate per second at 200, 300 and 400 °C": {"ωB97M-V": [-13.8, -9.1, -5.9], "PBE0-D3(BJ)": [-16.9, -11.6, -7.9], "r²SCAN-D4": [-20.5, -14.4, -10.3], "ωB97M(2)": [-18.9, -13.2, -9.3], "CCSD(T)": [-18.2, -12.6, -8.8]}, "notes_on_the_results": {"doubts": ["ωB97M-V's energy of TiBr4 → TiBr3 + Br is 44 kJ/mol below CCSD(T)'s 334 (both electronic), so the main value is unsure."]}}, "SiH4": {"fastest_at_400_°C": "SiH4 → SiH2 + H2", "doubts": ["This molecule is one of the check's. At 837 °C and high pressure, ωB97M-V's rate for single molecules is 7.4 times too slow."], "log10 of the calculated channels' forward rate per second at 200, 300 and 400 °C": {"ωB97M-V": [-13.9, -9.4, -6.3], "PBE0-D3(BJ)": [-14.8, -10.2, -6.9], "r²SCAN-D4": [-15.2, -10.5, -7.2], "ωB97M(2)": [-14.9, -10.2, -7.0], "CCSD(T)": [-14.4, -9.8, -6.7]}}, "H2": {"fastest_at_400_°C": "H2 → 2 H", "log10 of a ceiling on the calculated channels' forward rate per second at 200, 300 and 400 °C": {"ωB97M-V": [-39.8, -31.6, -25.8], "PBE0-D3(BJ)": [-38.0, -30.1, -24.5], "r²SCAN-D4": [-39.4, -31.3, -25.6], "ωB97M(2)": [-39.8, -31.6, -25.8], "CCSD(T)": [-40.2, -31.9, -26.1]}}}}, "simulated_growth": {"about": "Simulated every 25 °C. Growth is the metal's atoms a nm² in the last cycle, and counts from 0.15. It's unlimited, as in chemical vapour deposition, if it's over 30 or if a dose of the precursor by itself still deposits over a quarter as much after 200 to 1,900 s of it, on the shared steps, which lack any traps or routes that this cycle's add. That deposit may then still be changing, by tenfold or more. What one reactant deposits otherwise is named at about that share, and etching is a net loss of the metal. Such rates assume an endless supply of gas. Self-limited growth needn't be saturated, since the cycle may clear the residues that stop a reactant by itself. A window is where growth is self-limited, the metal's share of the deposit is within 9 at.% of the film's, the precursor doesn't go on depositing with its residues, and no foreign solid is named. One is named only if it's favoured at the end of every dose (in unlimited growth, of the precursor's), among the elements and the incomplete set of compounds, nearly all binary, that were calculated. The face also has to hold over one atom a nm² of each of its foreign elements, even if only in whole ligands, so a solid may be favoured within a window too. Of several, the one that gains most for each of its atoms is named, though another may be more stable. Where the cycles swing, and no solid passes that test in all of them, one that passes it in over half of them is named. All four functionals put every checked deposition from a halide, a carbonyl or RuO4 too far uphill, by about half of its enthalpy's mean size, so a lack of growth, or etching, may be false even where they agree.", "rev-vdW-DF2": {"outcomes": {"50 to 400 °C": "no growth of TiSi", "425 to 475 °C": "self-limited growth, off the film's composition", "500 to 525 °C": "no growth of TiSi", "550 °C": "no growth of TiSi; a dose converts or removes nearly all of the main solid within reach, so the amounts may depend on that assumed depth", "575 to 650 °C": "etching; a dose converts or removes nearly all of the main solid within reach, so the amounts may depend on that assumed depth"}, "°C": [100, 150, 200, 250, 300, 350, 400], "Ti in a cycle": [0, 0, 0, 0, 0, 0, 0.11], "Si in a cycle": [0, 0, 0, 0, 0, 0, 0.23], "Ti from the precursor alone": [0, 0, 0, 0, 0, 0, -0.0094], "at_400_°C_where_the_cycles_give_no_growth": {"left_on_each_nm2": {"Si*": 15, "TiBr3*": 1.7, "Br*": 0.11, "TiBr2*": 0.096}, "most_limiting_step": "HBr* → HBr(g), in the dose and purge of H2. Its barrier on the bare face is 0.53 eV. Made ten times faster both ways, it raises the growth a few cycles later from 0.11 to 0.37, the most of 16 tried that pile up no residue. Over the last 20 of 200 more cycles the mean growth is 0.37 with that haste, and 0.11 without."}}, "r²SCAN+rVV10": {"outcomes": {"50 to 500 °C": "no growth of TiSi", "525 °C": "no growth of TiSi; a dose converts or removes nearly all of the main solid within reach, so the amounts may depend on that assumed depth", "550 to 650 °C": "etching; a dose converts or removes nearly all of the main solid within reach, so the amounts may depend on that assumed depth"}, "°C": [100, 150, 200, 250, 300, 350, 400], "Ti in a cycle": [0, 0, 0, 0, 0, 0, 0], "Si in a cycle": [0, 0, 0, 0, 0, 0, 0], "Ti from the precursor alone": [0, 0, 0, 0, 0, -0.008, -0.037], "at_400_°C_where_the_cycles_give_no_growth": {"left_on_each_nm2": {"Si*": 15, "Br*": 1.1, "TiBr3*": 0.098}, "most_limiting_step": "HBr* → HBr(g), in the dose and purge of H2. Its barrier on the bare face is 0.56 eV. Made ten times faster both ways, it raises the growth a few cycles later from 2.4e-05 to 0.045, the most of 12 tried that pile up no residue. Over the last 20 of 200 more cycles the mean growth is 0.045 with that haste, and 2.4e-05 without."}}, "optB88-vdW": {"outcomes": {"50 to 425 °C": "no growth of TiSi", "450 °C": "self-limited growth, off the film's composition", "475 °C": "self-limited growth, off the film's composition; a dose converts or removes nearly all of the main solid within reach, so the amounts may depend on that assumed depth", "500 to 525 °C": "no growth of TiSi; a dose converts or removes nearly all of the main solid within reach, so the amounts may depend on that assumed depth", "550 to 650 °C": "etching; a dose converts or removes nearly all of the main solid within reach, so the amounts may depend on that assumed depth"}, "°C": [100, 150, 200, 250, 300, 350, 400], "Ti in a cycle": [0, 0, 0, 0, 0, 0, 0.022], "Si in a cycle": [0, 0, 0, 0, 0, 0, 0.045], "Ti from the precursor alone": [0, 0, 0, 0, 0, 0, -0.019], "where_the_layer_swings_from_cycle_to_cycle_so_that_the_last_ones'_mean_is_given": "350 °C", "at_400_°C_where_the_cycles_give_no_growth": {"left_on_each_nm2": {"Si*": 14, "TiBr3*": 1.6, "Br*": 0.28}, "most_limiting_step": "HBr* → HBr(g), in the dose and purge of H2. Its barrier on the bare face is 0.56 eV. Made ten times faster both ways, it raises the growth a few cycles later from 0.022 to 0.17, the most of 15 tried that pile up no residue. Over the last 20 of 200 more cycles the mean growth is 0.17 with that haste, and 0.022 without."}}, "RPBE": {"outcomes": {"50 to 375 °C": "no growth of TiSi", "400 to 425 °C": "no growth of TiSi; a dose converts or removes nearly all of the main solid within reach, so the amounts may depend on that assumed depth", "450 to 650 °C": "etching; a dose converts or removes nearly all of the main solid within reach, so the amounts may depend on that assumed depth"}, "°C": [100, 150, 200, 250, 300, 350, 400], "Ti in a cycle": [0, 0, 0, 0, 0, 0, 0], "Si in a cycle": [0, 0, 0, 0, 0, 0, 0], "Ti from the precursor alone": [0, 0, 0, 0, 0, -0.051, "etches all within reach"], "at_400_°C_where_the_cycles_give_no_growth": {"left_on_each_nm2": {"Si*": 14}}}, "rev-vdW-DF2, if every adsorbate crowds every other": {"50 to 550 °C": "no growth of TiSi", "575 to 650 °C": "etching; a dose converts or removes nearly all of the main solid within reach, so the amounts may depend on that assumed depth"}, "rev-vdW-DF2, if a metal atom can join or leave the film with one halogen, as at a kink": {"50 to 250 °C": "no growth of TiSi", "275 to 475 °C": "self-limited growth, off the film's composition", "500 to 525 °C": "etching", "550 to 650 °C": "etching; a dose converts or removes nearly all of the main solid within reach, so the amounts may depend on that assumed depth"}}, "one_simulated_cycle": {"about": "Cycle 6 of rev-vdW-DF2's simulation at 425 °C, on each nm². Only the largest amounts are given.", "doses": [{"dose": "TiBr4", "gases_given_off_less_taken_up": {"TiBr4(g)": -2.1, "TiBr3(g)": 1.7, "SiBr2(g)": 0.72}, "left_after_its_purge": {"Si*": 14, "TiBr3*": 1.3, "Br*": 0.91}, "change_in_solids": {"TiSi2(s)": -0.37, "TiSi(s)": 0.25, "Ti5Si4(s)": 0.023}}, {"dose": "SiH4", "gases_given_off_less_taken_up": {"H2(g)": 2.4, "SiH4(g)": -1.2, "TiBr4(g)": 0.18, "HBr(g)": 0.032, "SiH3Br(g)": 0.019}, "left_after_its_purge": {"Si*": 15, "TiBr3*": 1.1, "Br*": 0.7}, "change_in_solids": {"TiSi2(s)": 0.38, "TiSi(s)": -0.25, "Ti5Si4(s)": -0.023}}, {"dose": "H2", "gases_given_off_less_taken_up": {"HBr(g)": 1.1, "H2(g)": -0.58, "TiBr4(g)": 0.0083}, "left_after_its_purge": {"Si*": 15, "TiBr3*": 0.85, "Br*": 0.26}, "change_in_solids": {"TiSi2(s)": 0.23}}]}, "simulated_window_up_to_400_°C": {"rev-vdW-DF2": "none", "r²SCAN+rVV10": "none", "optB88-vdW": "none", "RPBE": "none", "agreement": "No functional has one.", "rev-vdW-DF2, if every adsorbate crowds every other": "none", "rev-vdW-DF2, if a metal atom can join or leave the film with one halogen, as at a kink": "none"}}